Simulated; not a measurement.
{"formula": "Sr2Pd4Ga3", "space_group": "Cmce", "property": "Bader charges", "method": {"name": "r²SCAN, with Bader's analysis of the density", "program": "our DFT code", "known_error": "In our tests on over 100 crystals, our DFT code's and VASP's mean charges of an element differed by 0.01 e in the median, and by about 0.3 e at most, in perchlorates, where our DFT code's match a calculation with all the electrons."}, "notes": ["Sites are numbered by element in the order of the structure's list, and are given only where an element's atoms differ by 0.05 e or more.", "A Bader charge is not an oxidation state: in a salt it's usually smaller, and in an alloy it also counts how the atoms share the space.", "Our own script averages the atoms' charges, and gives any maximum of the density on a bond between two like atoms of a non-metal or metalloid to those atoms.", "Electrons between the atoms, as in an electride, count as an atom's unless the density has a maximum there."], "structure": {"cell": {"a": 5.747, "b": 15.759, "c": 7.649}, "sites": [["Sr", "8f", 0, 0.1079, 0.4127], ["Pd", "8e", 0.25, 0.4346, 0.25], ["Pd", "8f", 0, 0.186, 0.0157], ["Ga", "4a", 0, 0, 0], ["Ga", "8e", 0.25, 0.2718, 0.25]], "relaxed_in": "r²SCAN", "starting_structure": "a calculated one from the Alexandria database"}, "values": {"mean_charges_e": {"Sr": 1.34, "Pd": -0.79, "Ga": 0.16}, "charges_of_unlike_sites_e": {"Pd1": -0.75, "Pd2": -0.83, "Ga1": 0.05, "Ga2": 0.22}, "mean_basin_volumes_Å3": {"Sr": 17.6, "Pd": 22.0, "Ga": 16.6}}, "ground_state": {"method": "r²SCAN", "program": "our DFT code", "energy_above_hull_meV_per_atom": 62, "magnetic_order": "none"}, "run_times": {"this_property": ["Our DFT code, r²SCAN single point with Bader charges (18 atoms, 320 k-points): 46 s on 16 vCPUs (Intel Xeon)."]}}